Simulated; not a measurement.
{"formula": "Ba3GeO4", "space_group": "Pmn2_1", "property": "Seebeck coefficient against doping and temperature", "of": {"carriers": "electrons"}, "method": {"name": "Boltzmann equation at a constant relaxation time, on r²SCAN's bands with spin–orbit coupling", "program": "The DFT code and BoltzTraP2 26.3.1", "known_error": "In our only tests with gaps over 1 eV in r²SCAN, on three oxides and TiCoSb, whose gaps reach 2.2 eV, it fell short of all 14 measured coefficients, typically by a third. Our checks add no k-points between the lines that a note describes, so a value can occasionally be off by several times what they show, above all where many bands cross near an edge, as in a supercell."}, "notes": ["Each mass is that of one parabolic band with as many electrons and the same conductivity or Seebeck coefficient.", "The values without an axis are for grains of all orientations side by side.", "While one sign of carrier conducts, the coefficient depends on how the relaxation time changes with energy, and not on its length. The second set of values has scattering in proportion to the density of states, which in doped crystals missed measurements by more, nearly always falling short, and sometimes had the wrong sign.", "Doping only moves the Fermi level in the static crystal's bands, which is crude at 10²¹ per cm³. Phonon drag and polarons are left out, and whether the crystal can be so doped or so heated isn't calculated.", "The remaining notes are on the crystal's structure and ground state.", "The gap in r²SCAN is typically 20 to 30% too narrow, by our tests."], "caution": "Some of these results are doubtful; see the notes after them.", "structure": {"cell": {"a": 11.171, "b": 5.403, "c": 5.411}, "sites": [["Ba", "2a", 0, 0.2522, 0], ["Ba", "4b", 0.2497, 0.2504, 0.5035], ["Ge", "2a", 0, 0.7278, 0.5251], ["O", "2a", 0, 0.3963, 0.4919], ["O", "2a", 0, 0.7602, 0.8564], ["O", "4b", 0.2301, 0.2546, 0.0121]], "relaxed_in": "r²SCAN", "starting_structure": "a calculated one from the Alexandria database"}, "values": {"net_doping_per_cm3": [1e+18, 1e+19, 1e+20, 1e+21], "seebeck_coefficient_microvolt_per_K": {"300 K": [-586, -390, -204, -79], "600 K": [-701, -503, -309, -142], "900 K": [-763, -565, -368, -183]}, "seebeck_coefficient_with_scattering_by_density_of_states_microvolt_per_K": {"300 K": [-512, -316, -137, -3], "600 K": [-616, -418, -224, -59], "900 K": [-688, -489, -294, -120]}, "seebeck_coefficient_by_axis_microvolt_per_K": {"a": {"300 K": [-581, -384, -197, -64], "600 K": [-684, -486, -292, -121], "900 K": [-741, -542, -345, -159]}, "b": {"300 K": [-592, -396, -211, -93], "600 K": [-719, -521, -328, -162], "900 K": [-785, -587, -390, -206]}, "c": {"300 K": [-595, -398, -214, -96], "600 K": [-719, -521, -327, -158], "900 K": [-781, -583, -386, -200]}}, "conductivity_over_relaxation_time_1e18_per_ohm_m_s": {"300 K": [0.021, 0.21, 2.0, 15], "600 K": [0.015, 0.15, 1.5, 12], "900 K": [0.011, 0.11, 1.1, 9.5]}, "conductivity_over_relaxation_time_by_axis_1e18_per_ohm_m_s": {"a": {"300 K": [0.036, 0.36, 3.4, 22], "600 K": [0.024, 0.24, 2.3, 17], "900 K": [0.016, 0.16, 1.6, 13]}, "b": {"300 K": [0.014, 0.14, 1.4, 11], "600 K": [0.011, 0.11, 1.1, 9.5], "900 K": [0.0091, 0.091, 0.9, 8.2]}, "c": {"300 K": [0.013, 0.13, 1.3, 11], "600 K": [0.011, 0.11, 1.1, 9.3], "900 K": [0.0087, 0.087, 0.86, 7.8]}}, "fermi_level_above_the_conduction_band_bottom_eV": {"300 K": [-0.11, -0.05, 0.02, 0.14], "600 K": [-0.29, -0.17, -0.05, 0.1], "900 K": [-0.5, -0.32, -0.14, 0.06]}, "conductivity_mass_in_electron_masses": {"300 K": [1.3, 1.3, 1.4, 1.9], "600 K": [1.8, 1.8, 1.9, 2.4], "900 K": [2.5, 2.5, 2.5, 3.0]}, "seebeck_mass_in_electron_masses": {"300 K": [2.1, 2.1, 2.1, 2.8], "600 K": [2.5, 2.5, 2.5, 2.8], "900 K": [2.7, 2.7, 2.7, 2.8]}, "highest_power_factor_over_relaxation_time_1e10_W_per_m_K2_s": {"300 K": 9.8, "600 K": 24, "900 K": 32}, "doping_at_that_power_factor_per_cm3": {"300 K": 4e+20, "600 K": 8e+20, "900 K": 1e+21}, "seebeck_coefficient_at_that_power_factor_microvolt_per_K": {"300 K": -117, "600 K": -156, "900 K": -183}, "gap_of_these_bands_eV": 2.86}, "ground_state": {"method": "r²SCAN", "program": "dft", "energy_above_hull_meV_per_atom": 127, "magnetic_order": "none"}, "notes_on_the_results": {"notes": ["The bands have a gap of 2.86 eV, against a gap of 2.87 eV without spin–orbit coupling.", "Within 0.3 eV of their bottom, the conduction bands have minima at the zone-boundary point k = (0.5, 0.5, 0.5) (one valley), at the zone-boundary point k = (0.5, 0.5, 0.5) (one valley, 0.01 eV higher), at a point near k = (0, 0.11, 0) (2 valleys, 0.13 eV higher), at Γ (one valley, 0.15 eV higher) and further off at other points. Here k is in the reciprocal axes of the conventional cell. Valleys with a barrier of under 15 meV between them count as one. Where two bands cross, the interpolation can make the crossing look like a valley.", "The sums count the calculated bands' states within 1.2 eV of the band edges, with BoltzTraP2's limit on the Fermi function's argument (fd._FD_XMAX) set to 60. For the second set, our script finds the mean squared velocity at each energy in bins of 0.005 meV, on up to eight randomly shifted k-meshes.", "BoltzTraP2 interpolated the bands from 488 k-points that symmetry leaves distinct, and misses further points near the edges by about 1 meV. The crystal's lattice planes lie up to 11.2 Å apart, so each k-point near a band edge was put on a line of 12 across the zone, at right angles to those planes. As a check, the sums were repeated with lines of half as many, and with a Fourier series that is smoother from one line to the next, each time with other random shifts. That changes the given tables of Seebeck coefficients and conductivities by 1% or less, with a coefficient's size taken as at least 86 μV/K and at most 500.", "The highest power factor is sought among the dopings of 10¹⁷ to 10²¹ per cm³ that give the coefficient the carriers' own sign, and leave the Fermi level within 0.5 eV of the gap. At 900 K it is still rising at one of those limits."]}, "run_times": {"this_property": ["r²SCAN+SOC single point with band energies, 3 runs (16 atoms, 36 k-points): from 25 s (bands at 21 k-points) to 1.8 min (bands at 162 k-points) on 16 vCPUs (AMD EPYC), summing to 2.8 min.", "r²SCAN+SOC single point with band energies, 2 runs (16 atoms, 36 k-points): 2.3 min (bands at 151 k-points) and 4.0 min (bands at 152 k-points) on 16 vCPUs (Intel Xeon).", "BoltzTraP2, band interpolation and Boltzmann transport, 3 runs (16 atoms, 40 bands): from 34 s to 34 s (both of those: 488 irreducible k-points) on 4 vCPUs (AMD EPYC), summing to 1.7 min.", "BoltzTraP2, band interpolation and search for valleys (16 atoms, 40 bands, 191 irreducible k-points): 3 s on 4 vCPUs (AMD EPYC).", "Together these used 2.5 vCPU-hours."]}}